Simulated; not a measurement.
{"film": "amorphous Ga–Zn oxide (Ga:Zn = 2:1)", "defect": "one added H", "method": "Plane-wave PAW DFT in VASP 6.6.1, with the potentials In_d, Ga_d_GW, Zn, O and H, at 450 eV, in a periodic amorphous cell of about 72 metal atoms, made self-consistent at the one k-point (¼, ¼, ¼). Each run begins with a rough one in PBEsol, which in a charged cell gives a BRMIX warning, as it starts from neutral atoms. Every run is a single point at a structure that r²SCAN relaxed in our DFT code, in a cell that a learned potential had quenched. A defect's structure is a minimum from a search about one site. It needn't be the lowest there, nor its charge the stable one. The cell has one defect for about 100 O, and a uniform background cancels any charge. Its O are matched to the perfect film's by the least movement, which also names any vacant site, and a distance from the defect is from the nearest of that site and its H. r²SCAN and LAK are meta-GGAs, and HSE06 is a screened hybrid. A shift is a core electron's binding energy, as XPS sees it, less its element's mean in the perfect cell. An initial-state shift has no hole, and is that of the depth of r²SCAN's 1s level, for the metals too. A shift with the hole comes from the cost in total energy of taking an electron from one atom's O 1s, In 3d, Ga 2p or Zn 2p shell and out of the cell, while the valence electrons relax, without spin, and the atoms and the other core electrons are held. That cost less the 1s level's depth is set against its mean over eight O, or two atoms of that metal, drawn at random from the perfect cell, and the difference is added to the initial-state shift. A defect's cell is aligned with the perfect one on the levels of the half of the atoms that lie furthest from the defect. The atoms described are any hydroxyl's O, the nearest metal to any H on metal and, where electrons are trapped, the nearby metal or pair of metals whose spheres gain most s electrons in r²SCAN. Beside an H, those must also match the metals that hold the electrons in our DFT code. If that leaves no O or no metal, the most changed one is added, which is that within 4 Å whose 1s level the defect moves most, up or down. In, Ga and Zn count as bonded to O within 2.65, 2.35 and 2.5 Å, and to H within 2.45, 2.2 and 2.25, and H to O within 1.3.", "film's_making": "The film is modelled by 8 cubic, periodic and stoichiometric cells of 168 atoms, with no surface and no hydrogen of their own. A learned potential cooled each from a melt, at 10 K/ps from 1,900 to 700 K, at no pressure. r²SCAN relaxed the cells to zero pressure, though a cube keeps a shear stress of about 1 GPa, and aged them: it put a vacancy (neutral, and +2) or a proton at each O, or a hydride beside each metal atom, relaxed, undid that and relaxed again, and kept any form that was over 0.04 eV lower with no O–O or metal–metal bond. A wider search can still find lower ones. A sputtered or ALD film isn't made so, and its structure may differ.", "known_errors": "An initial-state shift can have the wrong sign beside a defect: in our first 450 or so defects, r²SCAN's hole added 0.4 to 1.0 eV at a hydroxyl, and took 0.3 to 1.0 eV from a metal with trapped electrons, 0.2 ± 0.1 from a hydride's metal and 0.1 ± 0.2 from an O beside a vacancy. Beside a charged defect that was alone, with no free carriers, the shifts would be roughly 0.2 eV higher for each positive charge and lower for each negative one, which can be 100% of them, and that isn't added. The few drawn atoms leave the zero of the shifts with a hole unsure by about 0.04 eV, or 8% of a shift of 0.5 eV. In five defects' cells, a cutoff of 600 eV or four k-points moved r²SCAN's shifts by at most 0.01 eV, or 2% of their mean size. Between gases, such shifts were within about 5% of those of PySCF with all electrons, though each metal had only two or three gases. No larger cell was tried, and no second code has repeated a film.", "lab_check": "Against hydroxyls' measured O 1s shifts in eight crystalline hydroxides and oxyhydroxides, r²SCAN's were 14% (0.16 eV) off on average, mostly too small, which passes our bar of 25%. LAK's and HSE06's were 12% off. In amorphous InGaZnO₄, ZnGa₂O₄ and ZnAl₂O₄, seven separations of O 1s from a metal's line, less the same in that metal's own oxide, were 92% (0.23 eV) off in r²SCAN, which misses that bar, though the sources themselves scatter by 0.1 to 0.3 eV. The shifts of metal–metal bonds in GaSe and InSe had the right sign and were 33% too small, but are too few for a test. No shift at a vacancy or a hydride was checked.", "series": "XPS shifts: added H atoms in amorphous Ga–Zn oxide (Ga:Zn = 2:1)", "cell": {"name": "cell 1, site 96", "atoms_with_no_defect": "Ga48 Zn24 O96", "side_Å": 12.83, "film's_density_g/cm³": 5.08}, "charge": "−1", "hydrogen_is": "H on metal", "atoms_within_4_Å_of_the_defect_or_described_below,_by_their_numbers_in_this_cell,_xyz_in_Å": "H 168: 0.00 0.00 0.00; Ga 25: 0.01 -0.23 -1.57; Zn 53: 1.70 -0.63 0.56; O 93: 1.75 1.00 1.46; O 94: -1.88 -0.34 -1.84; O 159: 2.33 -0.35 -1.27; O 104: 0.32 -2.03 -2.06; O 155: -2.55 -0.80 1.17; Ga 13: 0.44 1.97 2.28; O 78: 0.36 1.11 -2.85; O 96: 1.73 -2.60 0.57; O 85: -0.89 0.84 2.95; Ga 0: -3.22 -0.60 -0.51; O 161: -0.26 3.22 1.17; Ga 21: -2.64 0.53 2.43; O 142: 1.24 -1.45 3.11; Ga 17: 1.09 -3.35 -1.01; Ga 16: -0.22 2.89 -2.58; Zn 48: -2.06 -2.40 2.27; Ga 12: 1.09 -3.08 2.24; O 76: -0.62 -3.56 1.70; Zn 49: -2.11 -2.15 -2.63", "about_this_form": ["This form came from a search for H on metal, which usually isn't the lowest at this charge: in r²SCAN a hydroxyl beside a metal–metal bond is often lower.", "The film doesn't go back once this defect is undone, so its changes include a lasting rearrangement."], "atoms": [{"line": "O 1s of atom 93", "is": "the most changed O within 4 Å", "neighbours_(and_how_many_O_each_metal_has)": "Ga at 1.83 Å (4 O), Zn at 1.87 Å (3 O), Ga at 1.87 Å (5 O)", "from_the_defect_Å": 2.49, "in_the_perfect_film": "Ga at 1.83 Å (4 O), Ga at 1.87 Å (5 O), Zn at 1.95 Å (4 O)", "moved_from_there_Å": 1.89, "initial-state_shift_in_r²SCAN_eV": -0.48, "of_which_the_change_from_the_perfect_film_eV": -0.49, "shift_with_the_hole_eV": {"r²SCAN": -0.37, "LAK": -0.39, "HSE06": -0.37}}, {"line": "Ga 2p of atom 25", "is": "the nearest metal to an H on metal", "neighbours": "O at 1.88, 1.89, 1.91 and 2.34 Å; H at 1.58 Å; nearest metal Zn at 2.75 Å", "from_the_defect_Å": 1.58, "in_the_perfect_film": "O at 1.87, 1.90, 1.92, 1.93 and 2.19 Å; nearest metal Zn at 2.86 Å", "moved_from_there_Å": 0.23, "initial-state_shift_in_r²SCAN_eV": 0.18, "of_which_the_change_from_the_perfect_film_eV": 0.09, "shift_with_the_hole_eV": {"r²SCAN": 0.0, "LAK": 0.04, "HSE06": -0.01}}], "other_atoms_within_4_Å": {"columns": "the atom (and its neighbours), its distance from the defect in Å, its initial-state shift in r²SCAN, and the change in that from the perfect film, in eV", "rows": ["Zn 53 (3 O and 1 H, was 4 O) 1.90 0.44 0.13", "O 94 (Ga2Zn2) 2.65 -0.02 0.13", "O 159 (Ga2Zn2) 2.67 -0.57 -0.14", "O 104 (Ga2Zn2) 2.91 -0.06 0.02", "O 155 (Ga2Zn) 2.92 0.06 0.17", "Ga 13 (4 O) 3.04 -0.25 0.01", "O 78 (Ga3) 3.08 0.35 0.02", "O 96 (Ga2Zn) 3.17 0.21 0.10", "O 85 (Ga3) 3.20 0.54 0.24", "Ga 0 (4 O) 3.31 -0.17 0.22", "O 161 (Ga2Zn) 3.44 0.25 0.18", "Ga 21 (4 O) 3.63 0.24 0.18", "O 142 (Ga2Zn) 3.65 0.12 -0.30", "Ga 17 (4 O) 3.67 0.19 0.06", "Ga 16 (4 O) 3.88 0.35 0.14", "Zn 48 (4 O) 3.89 -0.43 0.06", "Ga 12 (4 O) 3.96 0.13 -0.07", "O 76 (Ga2Zn) 3.99 0.01 0.00", "Zn 49 (6 O) 4.00 0.17 0.18"]}, "initial-state_shifts_in_r²SCAN_of_the_cell's_96_O": {"mean_change_from_the_perfect_film_of_the_11_within_4_Å_eV": -0.01, "greatest_eV": {"here": 0.93, "at_the_same_sites_in_the_perfect_film": 0.99}, "number_over_+0.8_eV": {"here": 2, "at_the_same_sites_in_the_perfect_film": 5}}, "rough_addition_to_the_shifts_beside_the_defect_if_it_were_alone,_with_no_background_or_free_carriers,_as_a_point_charge_in_the_film's_calculated_static_permittivity_eV": -0.25, "mean_seconds_for_one_hole_on_16_vCPUs,_with_the_last_two_starting_from_r²SCAN's_orbitals": {"the start in PBEsol": 239, "r²SCAN": 304, "LAK": 351, "HSE06": 2760}, "run_times": ["r²SCAN ground state, with core levels and field gradients, in VASP, 2 runs (168 to 169 atoms): 513 to 550 s each on 16 vCPUs (Intel Xeon).", "single points with a core hole in r²SCAN, then LAK, then HSE06, in VASP, 2 runs (169 atoms): 3,048 to 4,264 s each on 16 vCPUs (AMD EPYC).", "LAK ground state, with core levels and field gradients, in VASP (169 atoms): 431 s on 16 vCPUs (AMD EPYC).", "HSE06 ground state, with core levels and field gradients, in VASP (169 atoms): 3,216 s on 16 vCPUs (AMD EPYC)."]}